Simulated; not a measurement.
{"formula": "Ca2AsI", "space_group": "R-3m", "property": "lattice thermal conductivity", "of": {"temperature_K": 600}, "method": {"name": "the phonons' Boltzmann equation with three-phonon, four-phonon and isotope scattering, and wave-like tunnelling between branches, on forces from r²SCAN+rVV10", "program": "The DFT code, phono3py 4.13 and FourPhonon 1.3, with our own scripts for the force constants", "known_error": "In our test of r²SCAN near 300 K on 7 crystals with such strongly damped phonons, it was typically a factor of 1.4 from the measured value, and mostly too low."}, "notes": ["The conductivity is a mean over directions, for the perfect lattice as it is at 0 K, whether or not that survives to this temperature.", "The force constants were fitted to the forces in 108 randomly displaced supercells, with Born charges found by perturbation theory with r²SCAN.", "The strongest bonds set the cubic forces' share, which says little of a loosely held atom.", "The carriers' medians are weighted by the heat that each mode carries, and that of the free path needn't be the product of the other two. These medians follow whichever modes still carry the heat, so more scattering can raise them.", "Branches are counted from the lowest at each wavevector.", "The phonons' mesh has 3,969 wavevectors, and a listed mode's share of the heat is that of all its equivalent wavevectors together. The modes nearest Γ also stand for the longer waves that the mesh misses, so their shares, and those of the lowest frequencies, depend on the mesh. The four-phonon rates are sampled at random, so the lifetime and share of a mode that is scattered mostly that way can be far off.", "Tunnelling between branches is in the conductivity, and is left out of the shares of the heat and of the medians.", "Wavevectors q are in the reciprocal axes of the conventional cell.", "The values leave out spin–orbit coupling.", "The remaining notes are on the crystal's structure and ground state.", "The gap in r²SCAN+rVV10 is typically 20 to 30% too narrow, by our tests."], "caution": "Some of these results are doubtful; see the notes after them.", "values": {"conductivity_W_per_m_K": 1.2, "conductivity_by_axis_W_per_m_K": {"a": 1.4, "b": 1.4, "c": 0.78}, "isotopically_pure_conductivity_W_per_m_K": 1.2, "conductivity_in_100_nm_grains_W_per_m_K": 1.0, "conductivity_by_axis_within_one_100_nm_grain_W_per_m_K": {"a": 1.2, "b": 1.2, "c": 0.65}, "frequency_below_which_heat_is_carried_in_100_nm_grains_cm-1": {"50%": 61, "90%": 180}, "percent_of_heat_by_the_lowest_three_branches_in_100_nm_grains": 56, "lattice_thermal_diffusivity_mm2_per_s": 0.86, "isochoric_heat_capacity_MJ_per_m3_K": 1.35, "heat_carriers": {"median_free_path_nm": 4.7, "median_speed_km_per_s": 2.0, "median_lifetime_ps": 2.8, "percent_of_heat_capacity_that_carries_half_the_heat": 4.4}, "frequency_below_which_heat_is_carried_cm-1": {"50%": 55, "90%": 169}, "percent_of_heat_by_frequency_cm-1": {"0 to 25": 17, "25 to 50": 28, "50 to 75": 18, "75 to 100": 10, "100 to 125": 13, "125 to 150": 1, "150 to 175": 3, "175 to 200": 2, "200 to 225": 4, "over 225": 3}, "percent_of_heat_by_branch": {"1": 24, "2": 21, "3": 16, "4": 5, "5": 15, "6": 7, "7 to 12": 12}, "modes_that_carry_the_most_heat": [{"branch": 3, "at": "q = (1/21, 0, 0)", "equivalent_wavevectors": 6, "frequency_cm-1": 18, "speed_km_per_s": 4.2, "lifetime_ps": 18, "percent_of_heat": 2.7}, {"branch": 2, "at": "q = (1/21, 0, 0)", "equivalent_wavevectors": 6, "frequency_cm-1": 11, "speed_km_per_s": 2.6, "lifetime_ps": 33, "percent_of_heat": 1.8}, {"branch": 1, "at": "q = (0, 1/21, 1/3)", "equivalent_wavevectors": 6, "frequency_cm-1": 16, "speed_km_per_s": 2.3, "lifetime_ps": 40, "percent_of_heat": 1.8}, {"branch": 3, "at": "q = (0, 0, 1/3)", "equivalent_wavevectors": 2, "frequency_cm-1": 19, "speed_km_per_s": 3.7, "lifetime_ps": 30, "percent_of_heat": 1.6}, {"branch": 2, "at": "q = (1/21, 0, 1/3)", "equivalent_wavevectors": 6, "frequency_cm-1": 15, "speed_km_per_s": 2.3, "lifetime_ps": 28, "percent_of_heat": 1.3}, {"branch": 3, "at": "q = (0, 1/21, 1/3)", "equivalent_wavevectors": 6, "frequency_cm-1": 25, "speed_km_per_s": 3.7, "lifetime_ps": 9.8, "percent_of_heat": 1.1}, {"branch": 1, "at": "q = (1/21, 1/21, 2/3)", "equivalent_wavevectors": 12, "frequency_cm-1": 28, "speed_km_per_s": 2.1, "lifetime_ps": 20, "percent_of_heat": 1.0}, {"branch": 1, "at": "q = (1/21, 1/21, 1/3)", "equivalent_wavevectors": 12, "frequency_cm-1": 20, "speed_km_per_s": 2.2, "lifetime_ps": 14, "percent_of_heat": 0.9}], "heat_capacity_weighted_anharmonic_linewidth_percent_of_frequency": 4.7, "cubic_forces_at_classical_thermal_displacements_percent_of_harmonic": 27, "four_phonon_percent_of_heat_carrying_phonons_scattering": 22, "tunnelling_percent_of_conductivity": 10}, "structure": {"cell": {"a": 4.361, "c": 22.166}, "sites": [["Ca", "6c", 0, 0, 0.2683], ["As", "3a", 0, 0, 0], ["I", "3b", 0, 0, 0.5]], "relaxed_in": "r²SCAN+rVV10", "starting_structure": "a measured one from the Crystallography Open Database"}, "ground_state": {"method": "r²SCAN+rVV10", "program": "dft", "energy_above_hull_meV_per_atom": 0, "magnetic_order": "none"}, "notes_on_the_results": {"notes": ["The conductivity would be 31% higher without four-phonon scattering, and 3% lower in the relaxation-time approximation.", "Our own correction for the longest sound waves, which phono3py's mesh samples poorly, gives 5% of the conductivity.", "The grains' walls are taken to scatter every phonon. The conductivity in grains includes 0.11 W/(m K) of tunnelling, which was calculated again with the walls' scattering added to the modes' widths. The values by axis within one grain include tunnelling.", "Tunnelling isn't calculated again for the mean values without four-phonon scattering and with one isotope of each element, but is held at 0.11 W/(m K).", "By the fitted force constants, the lowest optical mode at Γ is 65 cm⁻¹, moving the atoms mostly perpendicular to c, with 55% of its kinetic energy on I, 24% on As and 21% on Ca; and the lowest mode of the waves that double the cell, at q = (0, 0, 3/2), is 46 cm⁻¹, moving the atoms mostly perpendicular to c, with 51% of its kinetic energy on As and 49% on Ca. A mode can be low because its atoms are heavy, so these shares needn't show which atom is held most loosely.", "At 600 K its phonons are strongly damped. Heat then also shifts their frequencies, which is left out, and can change the value by a third or more.", "A separate calculation of its harmonic spectrum, by frozen waves, found no imaginary mode at its own wavevectors."]}, "run_times": {"this_property": ["Drawing of randomly displaced supercells: 1 s on 4 vCPUs (AMD EPYC).", "r²SCAN+rVV10 single point, 80 runs: from 9 s (24 atoms, 12 k-points) to 28 s (32 atoms, 18 k-points) on 16 vCPUs (AMD EPYC), summing to 17 min.", "r²SCAN+rVV10 single point, 32 runs: from 10 s (16 atoms, 2×2×2 k-mesh) to 23 s (24 atoms, 2×2×2 k-mesh) on 4 vCPUs (AMD EPYC), summing to 9.7 min.", "r²SCAN DFPT permittivity and Born charges with their ground state (4 atoms, 108 k-points, further k-points of its own for the field's response): 33 s on 4 vCPUs (Intel Xeon Platinum 8375C).", "phono3py and FourPhonon, phonon Boltzmann transport with three-phonon scattering and randomly sampled four-phonon processes, after a fit of force constants to given forces (4 atoms, 3,969 three-phonon q-points): 3.0 min on 16 vCPUs (AMD EPYC).", "Together these used 6.0 vCPU-hours."]}}